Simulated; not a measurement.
{"material": "amorphous Si₉₀Mg₁₀ oxide", "nominal_atomic_percent": {"Mg": 3.45, "O": 65.52, "Si": 31.03}, "how_its_cells_were_made": "The learned potential PET-MAD-S 1.6 cooled 6 melts of about 100 atoms (starting temperature 4200 to 4500 K) at 92 to 99 K/ps, with its pressure corrected to DFT's, to 45% of their starting temperature, and then to 300 K in a few ps. VASP, in r²SCAN+rVV10 without spin, then relaxed each glass's atoms and volume at 0 K. Springs kept the hot anions from pairing. So fast a quench leaves more disorder than a real glass has, and the composition may really crystallise or unmix.", "cell": "Number 3 of 6. One cell's values scatter about the glass's.", "atoms_in_the_cell": {"Mg": 3, "O": 65, "Si": 31}, "structure": {"method": "A learned potential's quench, last relaxed in r²SCAN+rVV10 by our DFT code.", "cubic_cell_side_angstrom": 11.191, "positions_angstrom": {"Mg": [[11.12, 6.61, 1.9], [5.82, 5.57, 10.61], [9.55, 7.04, 4.3]], "O": [[10.35, 0.96, 5.64], [9.36, 6.04, 0.85], [7.46, 9.82, 9.07], [7.05, 1.25, 1.87], [9.93, 5.43, 5.72], [8.31, 8.42, 11.16], [0.33, 10.16, 2.19], [2.09, 10.54, 4.1], [3.65, 5.39, 10.88], [8.12, 8.14, 5.01], [10.45, 5.09, 8.75], [1.85, 9.52, 8.37], [1.42, 4.79, 5.78], [6.2, 9.47, 6.81], [9.73, 3.24, 7.11], [6.79, 5.77, 1.07], [2.95, 2.95, 10.14], [7.92, 5.11, 7.37], [8.03, 7.77, 7.7], [1.49, 6.44, 0.93], [9.67, 2.5, 9.53], [4.77, 1.05, 0.43], [10.02, 8.05, 2.64], [5.83, 3.81, 3.48], [5.45, 3.68, 10.8], [3.02, 3.23, 7.29], [10.4, 7.32, 10.05], [9.16, 1.61, 3.44], [3.84, 5.46, 6.55], [8.92, 10.52, 2.21], [8.36, 3.86, 0.0], [0.25, 7.43, 7.67], [4.17, 9.79, 1.06], [10.83, 3.34, 4.52], [3.45, 3.61, 4.57], [3.14, 8.18, 3.69], [7.26, 1.59, 10.44], [4.09, 5.75, 3.43], [8.59, 10.36, 6.7], [4.26, 10.39, 8.34], [7.48, 5.95, 4.01], [7.92, 6.24, 9.79], [8.35, 4.13, 2.56], [9.4, 1.52, 0.78], [11.19, 5.89, 3.67], [6.71, 10.49, 0.28], [5.74, 8.3, 10.56], [2.72, 10.91, 10.47], [2.35, 1.01, 8.32], [0.81, 3.05, 8.59], [7.93, 3.68, 5.17], [3.73, 3.65, 1.73], [4.51, 7.33, 1.49], [6.04, 6.7, 6.0], [10.16, 9.87, 4.47], [5.71, 7.9, 3.73], [11.03, 9.96, 6.94], [4.16, 7.9, 7.45], [1.57, 6.13, 9.48], [3.92, 9.84, 5.72], [2.5, 0.52, 1.76], [0.59, 1.31, 3.36], [1.68, 8.51, 5.82], [5.82, 6.15, 8.44], [3.16, 7.9, 10.57]], "Si": [[2.35, 2.59, 8.64], [7.32, 4.34, 3.8], [7.63, 9.36, 7.51], [3.53, 0.02, 0.63], [4.89, 6.52, 7.09], [4.25, 4.16, 3.22], [2.72, 9.25, 4.81], [8.99, 7.03, 10.77], [0.1, 6.47, 8.97], [10.12, 9.63, 2.85], [4.36, 7.29, 3.09], [10.47, 3.47, 8.53], [8.85, 4.34, 6.32], [0.93, 8.83, 7.22], [1.39, 0.03, 2.82], [6.39, 0.88, 0.42], [10.53, 1.79, 4.26], [7.46, 6.37, 8.23], [7.07, 9.27, 10.54], [4.39, 8.39, 0.3], [6.83, 7.29, 4.71], [8.11, 4.93, 1.17], [4.63, 9.42, 7.1], [2.76, 10.75, 8.87], [3.95, 3.77, 0.04], [8.64, 0.92, 2.09], [0.07, 4.85, 4.87], [9.98, 10.59, 5.91], [8.67, 2.35, 10.77], [2.93, 4.23, 6.01], [2.4, 6.46, 10.85]]}}, "density": {"method": "The volume that VASP's r²SCAN+rVV10 gave after the learned potential's quench.", "known_error": "It was 4% from the measured density (root mean square) in 45 oxide glasses and dense films.", "g_per_cm3": 2.35}, "thermal_conductivity": {"method": "Calculated by the harmonic theory of Allen and Feldman, in r²SCAN+rVV10 without spin, by our plane-wave PAW DFT code. That relaxed the cell's atoms again at its volume, to 0.003 eV/Å, and found its force constants by perturbation theory, at 500 eV and Γ. They were interpolated to 4×4×4 wavevectors, with the long-ranged forces of the Born charges. A mode's diffusivity sums its couplings to the others by the heat flux, and we gave that sum's delta function a Gaussian's standard deviation of 1.5 meV, which is four spacings of the lower half of the modes. The modes have Bose–Einstein statistics, and the structure is frozen at every temperature. Anharmonicity, the long free paths of sound waves, any electrons' heat and a film's interfaces are left out.", "known_error": "It usually reads low, and it failed its check on films. For about 55 bulk oxide glasses at room temperature, it gave a median 0.8 of the measured value, and 0.65 to 1.1 for eight in ten. About a quarter of those were measured as diffusivities, which we multiplied by our own heat capacities. For 19 oxide and nitride films the median was 0.8 too, but that range was 0.5 to 1.6, and it predicted the changes between one laboratory's films no better than assuming none. In–Zn and In–Ga–Zn oxides read 0.45 to 0.75, and no oxide of Hf or Zr could be checked. Other temperatures are nearly unchecked, and the cold values can be much lower still, as Si₃N₄'s was at 100 K.", "at_300_k_w_per_m_k": 1.03, "along_x_y_and_z_at_300_k_w_per_m_k": [1.11, 0.872, 1.11], "by_temperature_w_per_m_k": {"100 K": 0.507, "150 K": 0.712, "200 K": 0.854, "250 K": 0.956, "300 K": 1.03, "400 K": 1.14, "500 K": 1.2, "600 K": 1.24}}, "dielectric_response": {"method": "Perturbation theory in r²SCAN+rVV10 by our DFT code, on a shifted 2×2×2 mesh, with the ions' part from the harmonic modes at Γ. One soft mode can dominate that part in a cell.", "known_error": "These weren't themselves checked against measurements. In 356 oxide cells both constants were a median 2% above those of a method in VASP, whose static constant erred by about 25% against measured oxides. That one was 1.6 to 1.8 times too high for five of nine films with much La or Zr, and only 0.4 to 0.6 of the four highest measured constants, those of Nb₂O₅, SrTa₂O₆, LaLuO₃ and a bismuth borate.", "electronic_dielectric_constant": 2.23, "static_dielectric_constant": 4.42, "mean_born_charges_e": {"Mg": 1.99, "O": -1.63, "Si": 3.24}}, "run_times": ["r²SCAN+rVV10 relaxation, perturbation theory with a field and Allen–Feldman sums in our DFT code (99 atoms): 305 s on 16 vCPUs (AMD EPYC)."]}